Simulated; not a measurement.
{"material": "amorphous Sc₀.₇Sn₀.₃O₁.₆₅ on Si", "family": "amorphous insulators on silicon, germanium and other cubic channels", "design": {"channel": "Si", "host": "Sc", "guest": "Sn", "share": 0.3, "nitrogen": 0}, "what": "one periodic stack of amorphous Sc₀.₇Sn₀.₃O₁.₆₅ and Si(001), with two interfaces", "formula": "Sc30Sn13O87Si88", "method": "A stack is periodic, with two abrupt interfaces on Si(001), and has no native oxide, interlayer, hydrogen or fixed charge. The insulator has just enough extra anions to take the electrons of the faces' cut bonds. The insulator was melted and quenched between the faces by the learned potential PET-MAD, with every mass set to 25 u, under restraints that keep the channel whole, its back bonds free of anions, the anions apart and the film unpolarised. Then r²SCAN relaxed it for up to about eight steps at one k-point, with the channel's inner planes held, and lined up the two sides by the potentials at their atoms. The insulator's edges are medians over 6 cells of the glass alone, which PET-MAD quenched and r²SCAN relaxed. They are from PBE0 with 1/ε∞ of exact exchange, in one snapshot of PET-MAD's zero-point and 300 K vibrations. The channel's edges are HSE06's at r²SCAN's lattice, with the valence edge raised as spin–orbit coupling raises r²SCAN's. The code is our DFT code, but for the channel's lattice and spin–orbit shift and the glass's ε∞, which are VASP's.", "check_against_measurements": {"summary": "This method failed its check, against internal photoemission from one group on 12 channels and photoemission from seven groups on silicon. Between channels, a change in the insulator's conduction edge over the channel's valence edge was 0.68 eV off (root mean square), where 0.5 was allowed and predicting no change gives 0.70. A change of insulator was 0.69 eV off for electrons, against 0.64, and 0.87 for holes, against 0.92. Without silica, both were about twice as far off as predicting no change. Against internal photoemission, the conduction edges of insulators other than silica lay 0.5 eV too low on silicon, on average, and 0.5 eV too high on germanium. Barriers for holes were 0.7 eV too high on average, and Al₂O₃'s and HfO₂'s on silicon 0.9 to 2.3 eV too high. Nine of the alloy channels weren't compared, SiGe among them. The channel's gap, which the barrier for electrons subtracts, is unchecked, as are the density, the permittivity and the bonds.", "properties": {}}, "caveats": ["The potential feels no long-range field, and it sets where the ions near the interface end up, and so the interface's dipole. Melting eight pairs again in r²SCAN moved their mean barriers by up to 0.7 eV, and the standard errors leave that out.", "A stack has a gap if r²SCAN gives it over 0.3 eV at its one k-point. The others are averaged in, and the mean is unsound if they are the majority.", "By our own rule, a cell is partly crystallised if its cations' strongest Bragg peak is over half a perfect crystal's. Glassy ones have 0.15 to 0.4 of it, and some lie between.", "The hybrid's gaps of these glasses can miss those of real films by about 2 eV either way. Silica's is 9.9 eV against a measured 8.9 (Afanas'ev and Stesmans, 2000)."], "against_photoemission": "This very pair wasn't compared. In the check's Sc₂O₃ on Si, the insulator's conduction edge over the channel's valence edge is 0.33 eV below one group's measured value, and the barrier for holes is 0.51 eV above what follows from that group's gap of the insulator. This design may miss by another amount.", "this_stack": {"electron_barrier_ev": null, "hole_barrier_ev": null, "r2scan_gap_at_one_k_point_ev": 0.261}, "mean_of_all_stacks": {"electron_barrier_ev": null, "hole_barrier_ev": null, "percent_with_a_gap": 30.0}, "partly_crystallised": false, "strongest_bragg_peak_of_the_cations": 0.245, "mean_atom_of_the_channel_faces": {"bonds_to_insulator_anions": 2.125, "bonds_to_insulator_cations": 0.0, "bonds_along_the_face": 0.0, "share_with_under_four_bonds": 0.0}, "largest_force_left_ev_angstrom": 0.083, "quench_ps": 13.8, "structure_from_learned_potential": {"lattice_angstrom": [[10.88, 0.0, 0.0], [0.0, 10.88, 0.0], [0.0, 0.0, 31.442]], "sites_fractional": [["Si", 0.9907, 0.9944, 0.4348], ["Si", 0.196, 0.2124, 0.4412], ["Si", 0.0327, 0.5158, 0.4326], ["Si", 0.245, 0.7181, 0.4349], ["Si", 0.5168, 0.0252, 0.434], ["Si", 0.7398, 0.2232, 0.4326], ["Si", 0.5076, 0.5127, 0.4295], ["Si", 0.6867, 0.7464, 0.441], ["Si", 0.1248, 0.364, 0.3906], ["Si", 0.362, 0.1282, 0.3965], ["Si", 0.1276, 0.8677, 0.3942], ["Si", 0.3704, 0.6168, 0.3852], ["Si", 0.6301, 0.3726, 0.3911], ["Si", 0.8712, 0.1136, 0.3871], ["Si", 0.6085, 0.8769, 0.3888], ["Si", 0.8896, 0.6194, 0.3901], ["Si", 0.996, 0.2461, 0.3463], ["Si", 0.2482, 0.9985, 0.3494], ["Si", 0.0046, 0.7527, 0.3464], ["Si", 0.245, 0.4902, 0.3453], ["Si", 0.4942, 0.2504, 0.3493], ["Si", 0.7436, 0.9929, 0.3454], ["Si", 0.4938, 0.7473, 0.3449], ["Si", 0.7517, 0.4991, 0.3472], ["Si", 0.125, 0.125, 0.3028], ["Si", 0.375, 0.375, 0.3028], ["Si", 0.125, 0.625, 0.3028], ["Si", 0.375, 0.875, 0.3028], ["Si", 0.625, 0.125, 0.3028], ["Si", 0.875, 0.375, 0.3028], ["Si", 0.625, 0.625, 0.3028], ["Si", 0.875, 0.875, 0.3028], ["Si", 0.0, 0.0, 0.2595], ["Si", 0.25, 0.25, 0.2595], ["Si", 0.0, 0.5, 0.2595], ["Si", 0.25, 0.75, 0.2595], ["Si", 0.5, 0.0, 0.2595], ["Si", 0.75, 0.25, 0.2595], ["Si", 0.5, 0.5, 0.2595], ["Si", 0.75, 0.75, 0.2595], ["Si", 0.125, 0.375, 0.2163], ["Si", 0.375, 0.125, 0.2163], ["Si", 0.125, 0.875, 0.2163], ["Si", 0.375, 0.625, 0.2163], ["Si", 0.625, 0.375, 0.2163], ["Si", 0.875, 0.125, 0.2163], ["Si", 0.625, 0.875, 0.2163], ["Si", 0.875, 0.625, 0.2163], ["Si", 0.0, 0.25, 0.173], ["Si", 0.25, 0.0, 0.173], ["Si", 0.0, 0.75, 0.173], ["Si", 0.25, 0.5, 0.173], ["Si", 0.5, 0.25, 0.173], ["Si", 0.75, 0.0, 0.173], ["Si", 0.5, 0.75, 0.173], ["Si", 0.75, 0.5, 0.173], ["Si", 0.125, 0.125, 0.1298], ["Si", 0.375, 0.375, 0.1298], ["Si", 0.125, 0.625, 0.1298], ["Si", 0.375, 0.875, 0.1298], ["Si", 0.625, 0.125, 0.1298], ["Si", 0.875, 0.375, 0.1298], ["Si", 0.625, 0.625, 0.1298], ["Si", 0.875, 0.875, 0.1298], ["Si", 0.0001, 0.9993, 0.0818], ["Si", 0.255, 0.2458, 0.0865], ["Si", 0.9991, 0.501, 0.0873], ["Si", 0.2462, 0.752, 0.0853], ["Si", 0.5002, 0.0024, 0.0878], ["Si", 0.7546, 0.2459, 0.0839], ["Si", 0.4996, 0.5024, 0.0856], ["Si", 0.7538, 0.7463, 0.0854], ["Si", 0.127, 0.3739, 0.0469], ["Si", 0.3919, 0.1346, 0.0429], ["Si", 0.1267, 0.8722, 0.0367], ["Si", 0.3719, 0.6261, 0.0428], ["Si", 0.6275, 0.3786, 0.0431], ["Si", 0.8781, 0.1231, 0.0349], ["Si", 0.6239, 0.8747, 0.0463], ["Si", 0.8872, 0.6289, 0.0425], ["Si", 0.9983, 0.2811, 0.9964], ["Si", 0.2865, 0.991, 0.0002], ["Si", 0.0275, 0.714, 0.9901], ["Si", 0.2347, 0.5057, 0.0016], ["Si", 0.5506, 0.2343, 0.9885], ["Si", 0.724, 0.0009, 0.9964], ["Si", 0.4819, 0.7719, 0.0023], ["Si", 0.7516, 0.4224, 0.9828], ["O", 0.1355, 0.6188, 0.4462], ["O", 0.2708, 0.8541, 0.8759], ["O", 0.6812, 0.4228, 0.5531], ["Sc", 0.7674, 0.1227, 0.823], ["O", 0.2686, 0.5718, 0.6215], ["O", 0.0785, 0.3741, 0.5568], ["O", 0.8325, 0.0659, 0.6466], ["O", 0.0404, 0.5029, 0.9001], ["Sn", 0.122, 0.155, 0.8223], ["O", 0.3809, 0.7153, 0.7058], ["O", 0.0682, 0.2677, 0.9516], ["O", 0.605, 0.5274, 0.7029], ["Sc", 0.1514, 0.7998, 0.831], ["O", 0.5492, 0.7282, 0.8014], ["Sn", 0.6577, 0.8623, 0.7801], ["Sn", 0.1334, 0.4871, 0.6606], ["O", 0.9186, 0.9352, 0.4744], ["O", 0.7446, 0.5349, 0.9499], ["O", 0.0692, 0.7791, 0.769], ["O", 0.6886, 0.2969, 0.9618], ["O", 0.2853, 0.2342, 0.7993], ["O", 0.2806, 0.4335, 0.9596], ["O", 0.3258, 0.7558, 0.4749], ["O", 0.9537, 0.2746, 0.6378], ["O", 0.0875, 0.5342, 0.7767], ["Sc", 0.2395, 0.5404, 0.9041], ["O", 0.9807, 0.7402, 0.8452], ["Sc", 0.7089, 0.2438, 0.5381], ["O", 0.7592, 0.9237, 0.9544], ["O", 0.8571, 0.7813, 0.6597], ["O", 0.3375, 0.3918, 0.5607], ["Sc", 0.9563, 0.9444, 0.7718], ["O", 0.3393, 0.5284, 0.7684], ["O", 0.3853, 0.8797, 0.981], ["O", 0.6769, 0.8047, 0.4882], ["O", 0.7395, 0.9267, 0.8342], ["O", 0.3425, 0.1013, 0.5553], ["Sc", 0.5117, 0.8236, 0.6682], ["Sc", 0.6585, 0.1387, 0.6478], ["O", 0.6106, 0.4429, 0.8825], ["Sc", 0.5021, 0.6076, 0.7492], ["O", 0.4784, 0.974, 0.4799], ["O", 0.4539, 0.8903, 0.5583], ["Sc", 0.7853, 0.921, 0.6928], ["O", 0.9319, 0.9367, 0.5713], ["O", 0.3052, 0.7879, 0.7901], ["O", 0.7017, 0.0353, 0.5294], ["Sn", 0.5986, 0.6025, 0.9161], ["O", 0.5607, 0.7073, 0.9663], ["Sc", 0.2201, 0.6618, 0.7472], ["O", 0.0632, 0.3332, 0.8236], ["O", 0.1343, 0.6595, 0.6908], ["Sc", 0.3663, 0.9595, 0.9113], ["O", 0.6081, 0.7053, 0.632], ["Sc", 0.2307, 0.4511, 0.8137], ["O", 0.024, 0.2674, 0.7312], ["O", 0.6917, 0.0874, 0.8888], ["Sn", 0.4357, 0.1556, 0.8226], ["Sc", 0.965, 0.3844, 0.7715], ["O", 0.4683, 0.255, 0.946], ["O", 0.9728, 0.74, 0.9442], ["Sc", 0.9122, 0.4133, 0.599], ["O", 0.6361, 0.7858, 0.7185], ["Sc", 0.253, 0.7333, 0.6502], ["Sn", 0.5148, 0.0628, 0.5396], ["Sc", 0.6287, 0.2512, 0.9009], ["O", 0.2713, 0.385, 0.8761], ["Sc", 0.9591, 0.7598, 0.6062], ["O", 0.8533, 0.5385, 0.8315], ["O", 0.8561, 0.5223, 0.7401], ["Sn", 0.3115, 0.9489, 0.7544], ["Sc", 0.9594, 0.1073, 0.5964], ["O", 0.6313, 0.1207, 0.4381], ["Sc", 0.9984, 0.3278, 0.8893], ["O", 0.4703, 0.0001, 0.7921], ["O", 0.5217, 0.617, 0.541], ["O", 0.7275, 0.7165, 0.8918], ["O", 0.9462, 0.0909, 0.8141], ["O", 0.8229, 0.7042, 0.4272], ["Sc", 0.268, 0.2462, 0.9225], ["O", 0.604, 0.4706, 0.783], ["O", 0.7443, 0.0156, 0.7593], ["Sn", 0.2027, 0.5442, 0.5588], ["O", 0.595, 0.2377, 0.8317], ["O", 0.1396, 0.1086, 0.5932], ["Sc", 0.495, 0.4226, 0.5292], ["O", 0.7357, 0.2556, 0.6941], ["O", 0.9739, 0.4563, 0.4743], ["O", 0.3821, 0.124, 0.8814], ["O", 0.7815, 0.5238, 0.626], ["O", 0.5958, 0.6285, 0.4447], ["Sn", 0.6908, 0.9021, 0.8951], ["Sc", 0.674, 0.6083, 0.5791], ["Sn", 0.8112, 0.8902, 0.5261], ["O", 0.8957, 0.3904, 0.9888], ["O", 0.1408, 0.8192, 0.6062], ["O", 0.4259, 0.6195, 0.8956], ["O", 0.8067, 0.2571, 0.477], ["Sc", 0.7063, 0.407, 0.7333], ["O", 0.6029, 0.1615, 0.5905], ["Sc", 0.2661, 0.9591, 0.5918], ["O", 0.8331, 0.7943, 0.7657], ["Sn", 0.7141, 0.4148, 0.83], ["O", 0.1576, 0.987, 0.7995], ["O", 0.6073, 0.0935, 0.9862], ["Sn", 0.9334, 0.6515, 0.7858], ["Sc", 0.4772, 0.7744, 0.5118], ["O", 0.2614, 0.0621, 0.9556], ["O", 0.7956, 0.3033, 0.7845], ["O", 0.8914, 0.2367, 0.5559], ["O", 0.8137, 0.7278, 0.5595], ["Sc", 0.7307, 0.6377, 0.6733], ["O", 0.5119, 0.8698, 0.8877], ["O", 0.6138, 0.9804, 0.6702], ["Sc", 0.992, 0.3028, 0.5047], ["O", 0.1443, 0.6171, 0.9826], ["O", 0.5384, 0.2382, 0.5137], ["Sc", 0.4093, 0.7431, 0.847], ["O", 0.3547, 0.8921, 0.6413], ["Sn", 0.9106, 0.1865, 0.6923], ["Sc", 0.2329, 0.2458, 0.5556], ["O", 0.1254, 0.1766, 0.8841], ["O", 0.8133, 0.2954, 0.8717], ["O", 0.9512, 0.0133, 0.7145], ["O", 0.0815, 0.1118, 0.4482], ["O", 0.4429, 0.4518, 0.4693], ["O", 0.1891, 0.2652, 0.4897], ["O", 0.0194, 0.5671, 0.6083], ["Sc", 0.9139, 0.6413, 0.8928], ["O", 0.2329, 0.622, 0.8453]]}, "structure_after_r2scan": {"lattice_angstrom": [[10.88, 0.0, 0.0], [0.0, 10.88, 0.0], [0.0, 0.0, 31.442]], "sites_fractional": [["Si", 0.9953, 0.9966, 0.4357], ["Si", 0.1972, 0.2169, 0.442], ["Si", 0.0324, 0.5223, 0.4334], ["Si", 0.2472, 0.7215, 0.4352], ["Si", 0.5192, 0.0314, 0.4351], ["Si", 0.7425, 0.2277, 0.4351], ["Si", 0.508, 0.5191, 0.4306], ["Si", 0.6885, 0.7511, 0.4424], ["Si", 0.1234, 0.3666, 0.3921], ["Si", 0.3641, 0.1331, 0.3973], ["Si", 0.1277, 0.8688, 0.3921], ["Si", 0.3721, 0.6205, 0.3838], ["Si", 0.6307, 0.3759, 0.3908], ["Si", 0.8732, 0.1175, 0.3873], ["Si", 0.6096, 0.8808, 0.3902], ["Si", 0.8889, 0.6233, 0.3909], ["Si", 0.9981, 0.2483, 0.3468], ["Si", 0.2507, 0.0016, 0.3498], ["Si", 0.0032, 0.7519, 0.3464], ["Si", 0.2451, 0.4906, 0.3462], ["Si", 0.4957, 0.2516, 0.3498], ["Si", 0.7451, 0.9944, 0.3465], ["Si", 0.4975, 0.7513, 0.3453], ["Si", 0.7538, 0.5021, 0.3478], ["Si", 0.125, 0.125, 0.3028], ["Si", 0.375, 0.375, 0.3028], ["Si", 0.125, 0.625, 0.3028], ["Si", 0.375, 0.875, 0.3028], ["Si", 0.625, 0.125, 0.3028], ["Si", 0.875, 0.375, 0.3028], ["Si", 0.625, 0.625, 0.3028], ["Si", 0.875, 0.875, 0.3028], ["Si", 0.0, 0.0, 0.2595], ["Si", 0.25, 0.25, 0.2595], ["Si", 0.0, 0.5, 0.2595], ["Si", 0.25, 0.75, 0.2595], ["Si", 0.5, 0.0, 0.2595], ["Si", 0.75, 0.25, 0.2595], ["Si", 0.5, 0.5, 0.2595], ["Si", 0.75, 0.75, 0.2595], ["Si", 0.125, 0.375, 0.2163], ["Si", 0.375, 0.125, 0.2163], ["Si", 0.125, 0.875, 0.2163], ["Si", 0.375, 0.625, 0.2163], ["Si", 0.625, 0.375, 0.2163], ["Si", 0.875, 0.125, 0.2163], ["Si", 0.625, 0.875, 0.2163], ["Si", 0.875, 0.625, 0.2163], ["Si", 0.0, 0.25, 0.173], ["Si", 0.25, 0.0, 0.173], ["Si", 0.0, 0.75, 0.173], ["Si", 0.25, 0.5, 0.173], ["Si", 0.5, 0.25, 0.173], ["Si", 0.75, 0.0, 0.173], ["Si", 0.5, 0.75, 0.173], ["Si", 0.75, 0.5, 0.173], ["Si", 0.125, 0.125, 0.1298], ["Si", 0.375, 0.375, 0.1298], ["Si", 0.125, 0.625, 0.1298], ["Si", 0.375, 0.875, 0.1298], ["Si", 0.625, 0.125, 0.1298], ["Si", 0.875, 0.375, 0.1298], ["Si", 0.625, 0.625, 0.1298], ["Si", 0.875, 0.875, 0.1298], ["Si", 0.997, 0.0042, 0.082], ["Si", 0.2539, 0.2466, 0.0873], ["Si", 0.0088, 0.4965, 0.0902], ["Si", 0.245, 0.7539, 0.0846], ["Si", 0.5042, 0.9983, 0.0885], ["Si", 0.7475, 0.2499, 0.0855], ["Si", 0.4965, 0.5033, 0.0861], ["Si", 0.7572, 0.7358, 0.0828], ["Si", 0.1329, 0.3778, 0.0467], ["Si", 0.3798, 0.1232, 0.0454], ["Si", 0.1197, 0.8749, 0.0363], ["Si", 0.3755, 0.6303, 0.042], ["Si", 0.6111, 0.3686, 0.0438], ["Si", 0.8706, 0.1358, 0.0371], ["Si", 0.63, 0.8756, 0.0456], ["Si", 0.9029, 0.6023, 0.0384], ["Si", 0.9728, 0.3099, 0.0037], ["Si", 0.2746, 0.994, 0.0005], ["Si", 0.0325, 0.716, 0.9901], ["Si", 0.2385, 0.5115, 0.0013], ["Si", 0.5169, 0.2212, 0.9979], ["Si", 0.7247, 0.0127, 0.9978], ["Si", 0.4802, 0.7841, 0.0027], ["Si", 0.7344, 0.4338, 0.989], ["O", 0.1403, 0.6216, 0.4461], ["O", 0.2796, 0.8686, 0.8785], ["O", 0.6755, 0.4379, 0.5528], ["Sc", 0.7746, 0.1394, 0.825], ["O", 0.2815, 0.5949, 0.6223], ["O", 0.0845, 0.3932, 0.558], ["O", 0.8422, 0.0793, 0.6488], ["O", 0.0496, 0.5235, 0.899], ["Sn", 0.1301, 0.1749, 0.8274], ["O", 0.39, 0.7339, 0.7074], ["O", 0.0079, 0.3085, 0.9551], ["O", 0.6152, 0.5437, 0.704], ["Sc", 0.1615, 0.817, 0.8327], ["O", 0.5592, 0.7469, 0.8028], ["Sn", 0.6706, 0.8777, 0.7816], ["Sn", 0.1531, 0.5038, 0.6615], ["O", 0.924, 0.9394, 0.4755], ["O", 0.7161, 0.5592, 0.964], ["O", 0.0814, 0.7983, 0.7699], ["O", 0.7459, 0.3116, 0.9614], ["O", 0.2934, 0.2519, 0.8027], ["O", 0.28, 0.4366, 0.9591], ["O", 0.3298, 0.7652, 0.4737], ["O", 0.9692, 0.2853, 0.6403], ["O", 0.0965, 0.5519, 0.7776], ["Sc", 0.2469, 0.5587, 0.9041], ["O", 0.9873, 0.7631, 0.8439], ["Sc", 0.7105, 0.2606, 0.5405], ["O", 0.7666, 0.9404, 0.9556], ["O", 0.8659, 0.7938, 0.6603], ["O", 0.3388, 0.4091, 0.5611], ["Sc", 0.9675, 0.9629, 0.7756], ["O", 0.3503, 0.5488, 0.7703], ["O", 0.3783, 0.8878, 0.9831], ["O", 0.6795, 0.8109, 0.4895], ["O", 0.7532, 0.9381, 0.8362], ["O", 0.355, 0.1236, 0.561], ["Sc", 0.5215, 0.8377, 0.6693], ["Sc", 0.6683, 0.1508, 0.6497], ["O", 0.6321, 0.4612, 0.8871], ["Sc", 0.5144, 0.6268, 0.7499], ["O", 0.4805, 0.9844, 0.4816], ["O", 0.4492, 0.9056, 0.5591], ["Sc", 0.7978, 0.9317, 0.6947], ["O", 0.9335, 0.95, 0.5723], ["O", 0.3149, 0.8086, 0.7922], ["O", 0.7045, 0.0436, 0.53], ["Sn", 0.6034, 0.6212, 0.9181], ["O", 0.5539, 0.741, 0.9622], ["Sc", 0.2326, 0.6812, 0.7487], ["O", 0.0736, 0.3514, 0.8252], ["O", 0.145, 0.6717, 0.6927], ["Sc", 0.3748, 0.9737, 0.9135], ["O", 0.6168, 0.7181, 0.6325], ["Sc", 0.2397, 0.4683, 0.8141], ["O", 0.0296, 0.2822, 0.734], ["O", 0.7031, 0.1026, 0.8898], ["Sn", 0.4466, 0.1774, 0.825], ["Sc", 0.9721, 0.4011, 0.7738], ["O", 0.48, 0.2701, 0.9506], ["O", 0.9759, 0.7469, 0.9449], ["Sc", 0.929, 0.4259, 0.6023], ["O", 0.6447, 0.799, 0.7202], ["Sc", 0.2597, 0.7546, 0.6522], ["Sn", 0.5207, 0.0765, 0.5411], ["Sc", 0.6565, 0.2686, 0.9081], ["O", 0.2904, 0.4055, 0.8757], ["Sc", 0.9675, 0.7738, 0.607], ["O", 0.862, 0.5561, 0.8307], ["O", 0.8649, 0.5395, 0.74], ["Sn", 0.3181, 0.972, 0.7579], ["Sc", 0.9631, 0.1213, 0.5975], ["O", 0.636, 0.1246, 0.4396], ["Sc", 0.9991, 0.3485, 0.892], ["O", 0.4747, 0.0222, 0.7945], ["O", 0.5226, 0.632, 0.5413], ["O", 0.7366, 0.7299, 0.8945], ["O", 0.9557, 0.1095, 0.8178], ["O", 0.8246, 0.7071, 0.4288], ["Sc", 0.2931, 0.2682, 0.9201], ["O", 0.6132, 0.4898, 0.7844], ["O", 0.7506, 0.0357, 0.7631], ["Sn", 0.2102, 0.5635, 0.5604], ["O", 0.6041, 0.2585, 0.8354], ["O", 0.1417, 0.1221, 0.5908], ["Sc", 0.4956, 0.438, 0.5297], ["O", 0.7458, 0.2708, 0.6952], ["O", 0.9709, 0.4719, 0.476], ["O", 0.3892, 0.1392, 0.8831], ["O", 0.7909, 0.5358, 0.625], ["O", 0.5981, 0.6319, 0.4455], ["Sn", 0.6993, 0.9173, 0.8964], ["Sc", 0.6781, 0.6195, 0.579], ["Sn", 0.8141, 0.8994, 0.5275], ["O", 0.8775, 0.4531, 0.0111], ["O", 0.1463, 0.8385, 0.6086], ["O", 0.4332, 0.6327, 0.8955], ["O", 0.8118, 0.264, 0.4784], ["Sc", 0.715, 0.4221, 0.7346], ["O", 0.6152, 0.1741, 0.5917], ["Sc", 0.2752, 0.9749, 0.593], ["O", 0.8448, 0.814, 0.7648], ["Sn", 0.7202, 0.4312, 0.8314], ["O", 0.1666, 0.0074, 0.8037], ["O", 0.6089, 0.1046, 0.9867], ["Sn", 0.9439, 0.6686, 0.7842], ["Sc", 0.4779, 0.7891, 0.5128], ["O", 0.2629, 0.075, 0.9571], ["O", 0.8019, 0.3211, 0.7855], ["O", 0.8926, 0.2591, 0.5595], ["O", 0.82, 0.7385, 0.5604], ["Sc", 0.7412, 0.6487, 0.6727], ["O", 0.5202, 0.8884, 0.8874], ["O", 0.6261, 0.9923, 0.672], ["Sc", 0.9939, 0.3215, 0.5077], ["O", 0.1543, 0.6253, 0.9807], ["O", 0.5421, 0.2501, 0.5145], ["Sc", 0.4189, 0.7603, 0.8479], ["O", 0.3643, 0.9094, 0.6429], ["Sn", 0.92, 0.2001, 0.6945], ["Sc", 0.2361, 0.2595, 0.5568], ["O", 0.1339, 0.207, 0.8896], ["O", 0.8217, 0.3116, 0.8711], ["O", 0.9585, 0.0281, 0.7175], ["O", 0.0954, 0.1048, 0.4466], ["O", 0.4384, 0.4587, 0.4692], ["O", 0.1836, 0.2684, 0.4909], ["O", 0.0333, 0.5825, 0.6116], ["Sc", 0.9234, 0.6605, 0.89], ["O", 0.2389, 0.6406, 0.8461]]}, "definitions": "The barrier for holes is the channel's valence edge less the insulator's, and that for electrons is the insulator's conduction edge less the channel's. By our own rule, the glass's valence edge passes over one filled level for every 20 anions, which in oxides usually puts it 0.2 to 0.7 eV under the highest, and with nitrogen can put it further. Its conduction edge passes over up to as many empty levels that are spread over fewer than ten atoms.", "notes_on_the_results": {"why_null": "Most of this design's stacks have no gap, so charge can cross their interfaces and pin the line-up. The mean barriers are left null, as are those of each stack with no gap."}, "run_times": ["r²SCAN and HSE06 on the channel's crystal in our DFT code (8 atoms): 26 s on 16 vCPUs (Intel Xeon).", "melt, quench and vibrations of the glass with PET-MAD, 6 runs (106 atoms): 1,028 to 3,098 s each on 4 vCPUs (AMD EPYC, Intel Xeon).", "r²SCAN relaxation of the glass in our DFT code, 6 runs (106 atoms): 94 to 472 s each on 16 vCPUs (AMD EPYC, Intel Xeon).", "levels of the glass in our DFT code, once with HSE06 and twice with dielectric-dependent PBE0, 6 runs (106 atoms): 275 to 382 s each on 16 vCPUs (AMD EPYC).", "melt and quench of the insulator on the channel with PET-MAD, 10 runs (218 atoms): 755 to 2,742 s each on 16 vCPUs (AMD EPYC, Intel Xeon).", "r²SCAN relaxation of the stack in our DFT code, 10 runs (218 atoms): 132 to 396 s each on 16 vCPUs (AMD EPYC, Intel Xeon)."]}